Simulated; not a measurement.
{"formula": "Mg2FeCoGe2", "space_group": "Ibam", "property": "magnetic ordering temperature, exchange couplings and magnons", "method": {"name": "r²SCAN linear response, with a classical Monte Carlo", "program": "The DFT code and UppASD 6.0.2"}, "notes": ["The spins are turned slightly, with all the electrons free to relax, and the energy is mapped on E = −Σ J e·e over pairs of unit vectors, so a positive J favours parallel spins.", "In a ferrimagnet the Curie–Weiss temperature describes only the susceptibility far above the transition, and says little about the transition itself.", "The Curie–Weiss temperature is much rougher than an ordering temperature, and can have the wrong sign where couplings compete.", "A coupling's neighbours are the number of such pairs that an atom of its first site has, on average.", "The remaining notes are on the crystal's structure and ground state.", "r²SCAN puts the magnetic metals Cr, Fe and Co too low in energy beside many of their compounds, so one that has been made can seem unstable, most of all where that element is among its competing phases.", "r²SCAN can give a metal moments that are too large, or that the real one lacks, and can choose the wrong order."], "structure": {"cell": {"a": 5.611, "b": 12.496, "c": 5.466}, "sites": [["Mg", "8j", 0.247, 0.3376, 0], ["Fe", "4a", 0, 0, 0.25], ["Co", "4b", 0.5, 0, 0.25], ["Ge", "8j", 0.2524, 0.1167, 0]], "relaxed_in": "r²SCAN", "starting_structure": "a calculated one from the Alexandria database"}, "values": {"curie_temperature_K": 884, "mean_field_temperature_K": 1330, "curie_weiss_temperature_K": -58, "model_keeps_the_order": true, "magnon_bandwidth_meV": 647, "spin_wave_stiffness_meV_Å2": 2690, "exchange_stiffness_pJ_per_m": 11, "mean_spins_with_what_they_induce_μB": {"Fe": 2.4, "Co": 1.42}, "chief_couplings": [{"pair": "Fe–Fe", "distance_Å": 2.73, "neighbours": 2, "spins": "parallel", "J_meV": 57.7}, {"pair": "Fe–Fe", "distance_Å": 5.47, "neighbours": 2, "spins": "parallel", "J_meV": 9.7}, {"pair": "Fe–Fe", "distance_Å": 7.37, "neighbours": 8, "spins": "parallel", "J_meV": 3.1}, {"pair": "Co–Co", "distance_Å": 2.73, "neighbours": 2, "spins": "parallel", "J_meV": 61.3}, {"pair": "Co–Co", "distance_Å": 5.61, "neighbours": 2, "spins": "parallel", "J_meV": -5.6}, {"pair": "Fe–Co", "distance_Å": 2.81, "neighbours": 2, "spins": "opposed", "J_meV": -80.9}, {"pair": "Fe–Co", "distance_Å": 3.92, "neighbours": 4, "spins": "opposed", "J_meV": -6.6}]}, "ground_state": {"method": "r²SCAN", "program": "dft", "energy_above_hull_meV_per_atom": 80, "magnetic_order": "ferrimagnetic"}, "notes_on_the_results": {"notes": ["In this calculation it is a metal.", "All of one atom's couplings add up to: Fe +355, Co +331 meV. In such a sum each counts as positive where it favours this order. The model fades them out between 12 and 24 Å, and each sum is of the faded ones, though the chief couplings are given whole. In the model, parallel spins lie 194 meV per spin above this order, with the structure held.", "In the model this order is stable against every small turn, so no spiral, canting or other order lies lower.", "The magnons are from linear spin-wave theory without anisotropy. Their stiffness is the geometric mean of three principal values that run from 1400 to 4200 meV Å². The higher magnons would be broadened by the electrons' spin flips.", "The response is on a k-mesh of 512 points, with a smearing of 0.1 eV.", "A metal's distant couplings converge slowly. In our test on 142 metals of up to 16 atoms, by the force theorem, a k-mesh 1.5 times as fine, with the couplings faded out by 36 Å, changed the mean-field temperature by a median 1%. It changed those stiffnesses and magnon speeds that we would give as values by a median 3%, and one in ten by over 14%, and it reversed the order's stability against small turns in 9 of the metals."]}, "run_times": {"this_property": ["r²SCAN single point (12 atoms, 75 k-points, spin-polarised, light settings): 17 s on 4 vCPUs (Intel Xeon).", "r²SCAN single point with exchange couplings (12 atoms, 512 k-points, spin-polarised): 6.1 min on 8 vCPUs (Intel Xeon).", "UppASD, classical Heisenberg Monte Carlo temperature scan with the model's ground state and spin waves (4 spins and 2,444 couplings per cell, supercells of some thousands of spins): 6.2 min on 4 vCPUs (AMD EPYC).", "Together these used 75 vCPU-minutes."]}}